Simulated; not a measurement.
{"formula": "Ca3Mg7In4", "space_group": "C2/m", "property": "orbital make-up of the electronic states", "method": {"name": "r²SCAN, with Löwdin's projections of the states", "program": "our DFT code", "known_error": "In our tests on 61 crystals, our DFT code and VASP agreed within 0.05 eV on a centre and 1 point on a share nine times in ten, but another choice of orbitals often changes a share by 10 to 60% of itself, and typically moves a centre by 0.1 eV, or by 0.3 for an early metal's d and 0.7 for a metal's p."}, "notes": ["Our DFT code projects the states on free atoms' orbitals, made orthogonal by Löwdin's method, and our own script averages over energy, so counts and shares are approximate.", "A shell's centre is the mean energy of the middle 80% of its filled states, over all its element's atoms, and its marks are the means around their 10% and 90% points. Its count includes its share of the bonds, so a formally empty shell has one too.", "Energies are from the Fermi level, and states are counted down to −17 eV. A shell may have gaps between its marks, so its centre is a mean and needn't be a level. Weight in a distant band can pull a mark far out, and the centre too.", "Densities of states are of both spins, and are converged to about 5%, except beside narrow peaks and in dips. Those at the Fermi level are averaged over about 0.1 eV, so beside a steep edge they take in its tail.", "The rest of the states lies in shells that aren't named, such as most elements' outer s, or in no orbital, as between the atoms. Most metals' empty p shells aren't projected on, so their neighbours' counts and shares take in part of that weight.", "The empty d shell of Ca is projected on for the shares, and not for the counts.", "The d shell of Ca is wide enough to take in part of the neighbours' states, so its weight at the Fermi level can be too high.", "These states are calculated without spin–orbit coupling, which would split In 5p."], "structure": {"cell": {"a": 17.248, "b": 4.773, "c": 10.986, "beta": 126.38}, "sites": [["Ca", "2a", 0, 0, 0], ["Ca", "4i", 0.3006, 0, 0.2891], ["Mg", "2c", 0, 0, 0.5], ["Mg", "4i", 0.159, 0, 0.422], ["Mg", "4i", 0.3266, 0, 0.9881], ["Mg", "4i", 0.4895, 0, 0.6854], ["In", "4i", 0.1135, 0, 0.8293], ["In", "4i", 0.3406, 0, 0.737]], "relaxed_in": "r²SCAN", "starting_structure": "a calculated one from the Alexandria database"}, "values": {"filled_shells": {"In 5s": {"electrons_per_atom": 1.6, "centre_eV": -5.61, "lower_mark_eV": -7.0, "upper_mark_eV": -2.3}, "In 5p": {"electrons_per_atom": 3.7, "centre_eV": -1.76, "lower_mark_eV": -3.8, "upper_mark_eV": -0.4}}, "states_at_the_fermi_level_per_eV_per_atom": 0.42, "mean_states_per_eV_per_atom_in_ranges_from_the_fermi_level": {"−1.5 to 0 eV": 0.51, "−0.3 to 0 eV": 0.44, "0 to 0.3 eV": 0.38, "0 to 1.5 eV": 0.36}, "shares_at_the_fermi_level_percent": {"In 5p": 50, "Ca 3d": 24, "In 5s": 2, "the rest": 24}, "states_at_the_fermi_level_per_eV_per_atom_of_its_element": {"Ca 3d": 0.47, "In 5s": 0.022, "In 5p": 0.73}}, "ground_state": {"method": "r²SCAN", "program": "our DFT code", "energy_above_hull_meV_per_atom": 10, "magnetic_order": "none"}, "notes_on_the_results": {"notes": ["Within 1.5 eV of the Fermi level the density of states, per eV and atom and averaged over about 0.1 eV, is highest (0.60) at −0.55 eV. It stays above half of that from −2.48 to +1.03 eV, which reaches beyond those 1.5 eV. Within 1.5 eV of the Fermi level it is lowest (0.28) at +1.10 eV."]}, "run_times": {"this_property": ["Our DFT code, r²SCAN single point with density of states, 2 runs (14 atoms, 8×8×8 k-mesh, 15×15×15 k-mesh for the density of states): 3.0 min each on 16 vCPUs (AMD EPYC).", "Of these, the runs added for the analysis of the shells (methods run: r²SCAN) used 49 vCPU-minutes.", "Of these, the runs added for the analysis of the Fermi level (methods run: r²SCAN) used 48 vCPU-minutes.", "A calculation may also rest on runs that weren't added for it."]}}